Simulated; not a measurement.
{"formula": "BaSnSiS4", "space_group": "P2_1/m", "property": "phonon spectrum", "method": {"name": "harmonic phonons by finite displacements in r²SCAN+rVV10", "program": "Our DFT code for the forces and phonopy 4.13 for the interpolation, with our own scripts for the force constants and sums", "known_error": "In our tests of r²SCAN, 11 of 136 crystals with a measured structure had an imaginary mode, and in 7 crystals whose lowest mode was at 20i to 73i cm⁻¹, VASP's lay within 9 cm⁻¹ of it."}, "notes": ["The force constants are from frozen waves at 8 distinct wavevectors, on a superlattice that is at least 12 Å across.", "The LO–TO splitting is from Born charges and ε∞ found by perturbation theory in our DFT code with r²SCAN.", "The optical frequencies at Γ are without the shift of the longitudinal modes.", "The zone's boundary is listed only where a wave doubles the cell.", "The dispersion's lines are in the reciprocal axes of the conventional cell, and run from Γ up to the wave that doubles the primitive cell. A point with * is interpolated, which is least sure for the lowest branches, and can make a real mode imaginary. At ζ = 0 the longitudinal modes have their shift for that direction.", "A negative frequency is an imaginary one.", "Wavevectors q are in the reciprocal axes of the conventional cell.", "The values leave out spin–orbit coupling.", "The remaining notes are on the crystal's structure and ground state.", "The gap in r²SCAN+rVV10 is typically 20 to 30% too narrow, by our tests."], "caution": "Some of these results are doubtful; see the notes after them.", "values": {"has_imaginary_modes": true, "most_imaginary_frequency_cm-1": -25, "most_imaginary_at": "q = (1/2, 0, 0)", "highest_frequency_cm-1": 569, "optical_frequencies_at_gamma_cm-1": [-22, 30, 44, 62, 64, 65, 72, 80, 93, 105, 109, 110, 111, 117, 125, 132, 142, 147, 157, 165, 167, 191, 196, 211, 220, 225, 225, 249, 250, 286, 290, 408, 413, 509, 511, 526, 527, 537, 546], "highest_longitudinal_frequency_at_gamma_cm-1": 569, "frequencies_at_zone_boundary_cm-1": {"q = (1/2, 0, 0)": [-25, 15, 37, 47, 56, 62, 62, 67, 67, 77, 80, 90, 93, 107, 107, 114, 125, 132, 139, 148, 150, 160, 163, 172, 193, 198, 213, 214, 225, 227, 263, 269, 284, 288, 408, 414, 505, 508, 528, 528, 555, 556], "q = (0, 0, 1/2)": [-24, 24, 32, 43, 43, 51, 61, 63, 76, 78, 78, 93, 100, 102, 111, 120, 124, 125, 145, 151, 154, 158, 167, 172, 188, 201, 212, 216, 225, 225, 249, 251, 291, 292, 409, 414, 510, 524, 528, 530, 540, 542], "q = (1/2, 0, 1/2)": [-23, 18, 19, 35, 43, 57, 61, 71, 72, 74, 83, 97, 97, 99, 107, 114, 115, 124, 142, 148, 150, 158, 167, 177, 187, 202, 210, 214, 226, 226, 262, 270, 283, 290, 407, 413, 504, 509, 527, 530, 545, 567], "q = (0, 1/2, 0)": [31, 31, 47, 47, 55, 55, 61, 61, 72, 72, 91, 91, 102, 102, 115, 115, 122, 122, 134, 134, 165, 165, 178, 178, 197, 197, 227, 227, 242, 242, 244, 244, 275, 275, 405, 405, 507, 507, 530, 530, 554, 554], "q = (1/2, 1/2, 0)": [33, 33, 52, 52, 56, 56, 61, 61, 86, 86, 96, 96, 102, 102, 106, 106, 124, 124, 136, 136, 166, 166, 180, 180, 203, 203, 216, 216, 241, 241, 265, 265, 268, 268, 405, 405, 504, 504, 542, 542, 545, 545], "q = (0, 1/2, 1/2)": [36, 36, 50, 50, 54, 54, 62, 62, 86, 86, 93, 93, 103, 103, 115, 115, 121, 121, 134, 134, 160, 160, 180, 180, 198, 198, 229, 229, 240, 240, 243, 243, 271, 271, 406, 406, 508, 508, 532, 532, 549, 549], "q = (1/2, 1/2, 1/2)": [38, 38, 45, 45, 59, 59, 66, 66, 77, 77, 89, 89, 99, 99, 113, 113, 121, 121, 138, 138, 168, 168, 180, 180, 200, 200, 216, 216, 240, 240, 264, 264, 271, 271, 404, 404, 505, 505, 539, 539, 550, 550]}, "dispersion_cm-1": {"(ζ, 0, 0)": {"ζ = 0": [-22, 0, 0, 0, 30, 44, 62, 64, 66, 72, 80, 93, 107, 109, 110, 117, 125, 125, 139, 142, 147, 157, 167, 183, 191, 196, 211, 223, 225, 225, 249, 262, 290, 293, 408, 415, 509, 512, 526, 527, 537, 564], "ζ = 1/4*": [-24, 9, 30, 37, 38, 49, 66, 67, 69, 73, 79, 89, 101, 109, 111, 113, 125, 125, 141, 148, 148, 159, 163, 177, 192, 197, 214, 219, 225, 226, 254, 267, 286, 292, 408, 415, 507, 511, 527, 528, 544, 562], "ζ = 1/2": [-25, 15, 37, 47, 56, 62, 62, 67, 67, 77, 80, 90, 93, 107, 107, 114, 125, 132, 139, 148, 150, 160, 163, 172, 193, 198, 213, 214, 225, 227, 263, 269, 284, 288, 408, 414, 505, 508, 528, 528, 555, 556]}, "(0, ζ, 0)": {"ζ = 0": [0, 0, 0, 30, 44, 46, 62, 65, 72, 80, 80, 93, 105, 109, 110, 111, 121, 125, 132, 142, 157, 158, 165, 167, 196, 203, 211, 220, 225, 241, 249, 250, 286, 290, 408, 413, 509, 511, 526, 537, 546, 559], "ζ = 1/8*": [-5, 12, 27, 35, 42, 51, 61, 65, 74, 75, 83, 92, 104, 109, 110, 112, 121, 127, 131, 141, 158, 158, 165, 169, 196, 204, 211, 221, 228, 242, 249, 249, 284, 289, 407, 412, 509, 510, 527, 536, 546, 559], "ζ = 1/4*": [8, 26, 40, 43, 47, 57, 60, 64, 70, 76, 84, 92, 100, 108, 111, 114, 122, 127, 130, 138, 160, 162, 168, 174, 195, 203, 214, 224, 233, 243, 247, 247, 279, 286, 406, 410, 508, 508, 529, 534, 548, 558], "ζ = 1/2": [31, 31, 47, 47, 55, 55, 61, 61, 72, 72, 91, 91, 102, 102, 115, 115, 122, 122, 134, 134, 165, 165, 178, 178, 197, 197, 227, 227, 242, 242, 244, 244, 275, 275, 405, 405, 507, 507, 530, 530, 554, 554]}, "(0, 0, ζ)": {"ζ = 0": [-22, 0, 0, 0, 30, 44, 62, 64, 65, 72, 80, 93, 109, 109, 110, 117, 124, 125, 142, 147, 157, 160, 167, 188, 191, 196, 211, 220, 225, 225, 249, 250, 290, 296, 408, 414, 509, 526, 527, 529, 537, 547], "ζ = 1/4*": [-23, 17, 18, 34, 40, 52, 59, 60, 67, 74, 81, 92, 104, 105, 113, 119, 124, 124, 145, 146, 157, 158, 166, 182, 189, 199, 211, 218, 225, 226, 249, 250, 290, 294, 408, 414, 509, 525, 528, 529, 538, 545], "ζ = 1/2": [-24, 24, 32, 43, 43, 51, 61, 63, 76, 78, 78, 93, 100, 102, 111, 120, 124, 125, 145, 151, 154, 158, 167, 172, 188, 201, 212, 216, 225, 225, 249, 251, 291, 292, 409, 414, 510, 524, 528, 530, 540, 542]}}, "density_of_states": {"bin_width_cm-1": 40, "percent_of_modes": [6, 17, 16, 11, 10, 11, 8, 2, 0, 0, 5, 0, 5, 9, 0], "percent_imaginary": 0.5}, "mean_frequency_cm-1": null, "zero_point_energy_meV_per_atom": null, "vibrational_entropy_J_per_K_mol_atoms": null, "isochoric_heat_capacity_J_per_K_mol_atoms": null}, "structure": {"cell": {"a": 6.291, "b": 6.634, "c": 9.07, "beta": 112.49}, "sites": [["Ba", "2e", 0.1706, 0.25, 0.4129], ["Sn", "2e", 0.3008, 0.25, 1.0103], ["Si", "2e", 0.7104, 0.25, 0.7886], ["S", "2e", 0.9416, 0.25, 0.6711], ["S", "2e", 0.8967, 0.25, 0.0423], ["S", "4f", 0.5007, 0.0086, 0.2766]], "relaxed_in": "r²SCAN+rVV10", "starting_structure": "a calculated one from the Alexandria database"}, "ground_state": {"method": "r²SCAN+rVV10", "program": "our DFT code", "energy_above_hull_meV_per_atom": 21, "magnetic_order": "none"}, "notes_on_the_results": {"notes": ["There are imaginary modes at 4 of the 8 wavevectors that were calculated. The lowest calculated mode is 25i cm⁻¹ at q = (1/2, 0, 0). It has 56% of its kinetic energy on S and 36% on Sn, and moves the atoms mostly along b. S moves furthest. So the crystal would probably distort at 0 K, unless zero-point motion prevents it. Heat can make such a structure stable, which harmonic phonons can't show.", "The sums over the modes don't count as values, since they need every mode to be real. With every imaginary mode, which is 0.5% of all, taken as a real one of the same size, the sums over the zone give a mean frequency of 207 cm⁻¹, a zero-point energy of 38.5 meV per atom, and at 298 K an entropy of 34.4 and a heat capacity of 22.3 J/(K·mol of atoms). The lowest gap in the spectrum runs from 297 to 404 cm⁻¹."]}, "run_times": {"this_property": ["Our DFT code, r²SCAN+rVV10 single point, 110 runs: from 9 s (14 atoms, 96 k-points) to 37 s (28 atoms, 48 k-points) on 16 vCPUs, summing to 36 min.", "Our DFT code, r²SCAN DFPT permittivity and Born charges with their ground state (14 atoms, 54 k-points, further k-points of its own for the field's response): 44 s on 16 vCPUs (AMD EPYC).", "phonopy, phonon spectrum and thermal properties from given force constants (14 atoms): 4 s on 4 vCPUs (AMD EPYC).", "phonopy, phonon density of states from given force constants (14 atoms): 2 s on 4 vCPUs (AMD EPYC).", "phonopy, phonon dispersion from given force constants (14 atoms): 2 s on 4 vCPUs (AMD EPYC).", "Together these used 9.8 vCPU-hours."]}}